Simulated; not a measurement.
{"formula": "Na4MgGe2Se6", "space_group": "C2", "property": "Raman spectrum", "method": {"name": "harmonic modes at Γ, from force constants, Born charges and Raman tensors by perturbation theory in r²SCAN, with Placzek's formula for a powder's areas at 532 nm and 300 K, off resonance", "program": "The DFT code, with our own scripts for the modes, their symmetries and their areas", "known_error": "In our tests on 40 insulators, half of 110 measured Raman lines were met within 1.4%, and nine in ten within 7%; the line of largest area was the one that is measured strongest in 8 of 10 crystals (whose spectra we took from memory), and no efficiency was set against a measured one."}, "notes": ["Strongest means of largest area. Widths aren't calculated, and a narrow line may stand taller.", "Only a few kinds of bond are examined in naming a mode's motion, so it may also stretch others.", "Polar modes are given at their transverse frequencies, with only the Raman area that is scattered within about 15 cm⁻¹ of those. Their longitudinal and oblique waves scatter at other frequencies, and are left out of the lines, the total and the shares.", "Stability away from Γ wasn't calculated.", "The remaining notes are on the crystal's structure and ground state.", "The gap in r²SCAN is typically 20 to 30% too narrow, by our tests."], "caution": "Some of these results are doubtful; see the notes after them.", "structure": {"cell": {"a": 7.74, "b": 11.987, "c": 7.103, "beta": 106.85}, "sites": [["Na", "2a", 0, 0, 0], ["Na", "2a", 0, 0.3093, 0], ["Na", "2a", 0, 0.6753, 0], ["Na", "2b", 0, 0.8465, 0.5], ["Mg", "2b", 0, 0.485, 0.5], ["Ge", "4c", 0.1627, 0.1617, 0.5562], ["Se", "4c", 0.2255, 0.504, 0.2507], ["Se", "4c", 0.2292, 0.6507, 0.7207], ["Se", "4c", 0.2326, 0.3313, 0.7354]], "relaxed_in": "r²SCAN", "starting_structure": "a calculated one from the Materials Project"}, "values": {"lines_allowed_by_symmetry": 36, "strongest_line_cm-1": 193, "strongest_line_percent_of_area": 40, "strongest_line_efficiency_1e-9_per_cm_per_sr": 1400, "total_efficiency_1e-9_per_cm_per_sr": 3600, "lines": [{"frequency_cm-1": 73, "symmetry": "A", "area_percent_of_strongest": 5, "kinetic_energy_and_motion": "Se 88%"}, {"frequency_cm-1": 73, "symmetry": "B", "area_percent_of_strongest": "<1", "kinetic_energy_and_motion": "Se 81%"}, {"frequency_cm-1": 78, "symmetry": "B", "area_percent_of_strongest": "<1", "kinetic_energy_and_motion": "Se 73%; turns Ge₂Se₆ groups"}, {"frequency_cm-1": 81, "symmetry": "A", "area_percent_of_strongest": 1, "kinetic_energy_and_motion": "Se 84%"}, {"frequency_cm-1": 81, "symmetry": "B", "area_percent_of_strongest": "<1", "kinetic_energy_and_motion": "Se 82%; turns Ge₂Se₆ groups"}, {"frequency_cm-1": 89, "symmetry": "B", "area_percent_of_strongest": 8, "kinetic_energy_and_motion": "Se 68%, Na 21%; bends Ge₂Se₆ groups"}, {"frequency_cm-1": 91, "symmetry": "A", "area_percent_of_strongest": 6, "kinetic_energy_and_motion": "Se 76%, Na 21%; bends Ge₂Se₆ groups"}, {"frequency_cm-1": 97, "symmetry": "B", "area_percent_of_strongest": "<1", "kinetic_energy_and_motion": "Na 43%, Se 42%"}, {"frequency_cm-1": 103, "symmetry": "A", "area_percent_of_strongest": 4, "kinetic_energy_and_motion": "Na 63%, Se 28%"}, {"frequency_cm-1": 105, "symmetry": "B", "area_percent_of_strongest": 2, "kinetic_energy_and_motion": "Na 54%, Se 34%"}, {"frequency_cm-1": 112, "symmetry": "B", "area_percent_of_strongest": 4, "kinetic_energy_and_motion": "Se 37%, Na 35%, Ge 26%; bends Ge₂Se₆ groups"}, {"frequency_cm-1": 112, "symmetry": "A", "area_percent_of_strongest": 7, "kinetic_energy_and_motion": "Se 60%, Na 26%; bends Ge₂Se₆ groups"}, {"frequency_cm-1": 115, "symmetry": "B", "area_percent_of_strongest": 2, "kinetic_energy_and_motion": "Na 70%, Se 20%"}, {"frequency_cm-1": 115, "symmetry": "A", "area_percent_of_strongest": 5, "kinetic_energy_and_motion": "Se 80%; bends Ge₂Se₆ groups"}, {"frequency_cm-1": 121, "symmetry": "B", "area_percent_of_strongest": 4, "kinetic_energy_and_motion": "Se 46%, Na 31%"}, {"frequency_cm-1": 125, "symmetry": "A", "area_percent_of_strongest": 3, "kinetic_energy_and_motion": "Se 82%; bends Ge₂Se₆ groups"}, {"frequency_cm-1": 129, "symmetry": "B", "area_percent_of_strongest": 2, "kinetic_energy_and_motion": "Na 63%, Se 23%"}, {"frequency_cm-1": 135, "symmetry": "A", "area_percent_of_strongest": 20, "kinetic_energy_and_motion": "Se 82%; bends Ge₂Se₆ groups"}, {"frequency_cm-1": 140, "symmetry": "A", "area_percent_of_strongest": 4, "kinetic_energy_and_motion": "Na 81%, Se 18%"}, {"frequency_cm-1": 143, "symmetry": "B", "area_percent_of_strongest": "<1", "kinetic_energy_and_motion": "Na 64%, Se 22%"}, {"frequency_cm-1": 150, "symmetry": "A", "area_percent_of_strongest": 4, "kinetic_energy_and_motion": "Na 76%, Se 23%"}, {"frequency_cm-1": 151, "symmetry": "B", "area_percent_of_strongest": 2, "kinetic_energy_and_motion": "Na 72%, Se 20%"}, {"frequency_cm-1": 158, "symmetry": "B", "area_percent_of_strongest": 1, "kinetic_energy_and_motion": "Na 87%"}, {"frequency_cm-1": 159, "symmetry": "A", "area_percent_of_strongest": 2, "kinetic_energy_and_motion": "Na 75%, Se 22%"}, {"frequency_cm-1": 171, "symmetry": "B", "area_percent_of_strongest": 1, "kinetic_energy_and_motion": "Na 49%, Mg 29%, Se 22%"}, {"frequency_cm-1": 175, "symmetry": "B", "area_percent_of_strongest": 2, "kinetic_energy_and_motion": "Na 65%, Se 19%, Mg 15%"}, {"frequency_cm-1": 183, "symmetry": "B", "area_percent_of_strongest": 4, "kinetic_energy_and_motion": "Na 58%, Mg 22%, Se 19%"}, {"frequency_cm-1": 189, "symmetry": "A", "area_percent_of_strongest": 24, "kinetic_energy_and_motion": "Mg 70%, Se 25%; stretches Mg–Se"}, {"frequency_cm-1": 193, "symmetry": "A", "area_percent_of_strongest": 100, "kinetic_energy_and_motion": "Se 80%"}, {"frequency_cm-1": 195, "symmetry": "B", "area_percent_of_strongest": 12, "kinetic_energy_and_motion": "Mg 59%, Se 29%; stretches Mg–Se"}, {"frequency_cm-1": 222, "symmetry": "B", "area_percent_of_strongest": "<1", "kinetic_energy_and_motion": "Se 63%, Ge 24%; stretches Ge–Se symmetrically"}, {"frequency_cm-1": 275, "symmetry": "A", "area_percent_of_strongest": 3, "kinetic_energy_and_motion": "Ge 61%, Se 34%; stretches Ge–Se antisymmetrically"}, {"frequency_cm-1": 278, "symmetry": "A", "area_percent_of_strongest": 1, "kinetic_energy_and_motion": "Ge 58%, Se 40%; stretches Ge–Se antisymmetrically"}, {"frequency_cm-1": 280, "symmetry": "B", "area_percent_of_strongest": 5, "kinetic_energy_and_motion": "Ge 59%, Se 33%; stretches Ge–Se antisymmetrically"}, {"frequency_cm-1": 298, "symmetry": "B", "area_percent_of_strongest": "<1", "kinetic_energy_and_motion": "Ge 54%, Se 34%; stretches Ge–Se antisymmetrically"}, {"frequency_cm-1": 321, "symmetry": "A", "area_percent_of_strongest": 11, "kinetic_energy_and_motion": "Ge 86%; stretches Ge–Se"}], "optical_modes_by_where_symmetry_allows_them": {"Raman and infrared": "16A + 20B"}, "mean_electronic_permittivity": 5.09}, "ground_state": {"method": "r²SCAN", "program": "dft", "energy_above_hull_meV_per_atom": 0, "magnetic_order": "none"}, "notes_on_the_results": {"notes": ["In the vibration at 193 cm⁻¹, with the largest move of an atom taken as 0.1 Å, the first-order changes of length include +0.04 to +0.06 Å for Ge–Se (2.35 to 2.38 Å long, and changing most at 2.35), +0.08 Å for Ge–Ge (2.41 Å long), −0.06 to +0.06 Å for Mg–Se (2.77 to 2.83 Å long, and changing most at 2.82) and −0.07 to +0.02 Å for Na–Se (2.94 to 3.14 Å long, and changing most at 3.04).", "For the three strongest lines, the sites with at least 15% of the kinetic energy are: Se2 (36%), Se1 (26%) and Se3 (18%) in the A line at 193 cm⁻¹; Mg (70%) and Se3 (20%) in the A line at 189 cm⁻¹; Se3 (37%), Se1 (27%) and Se2 (18%) in the A line at 135 cm⁻¹. An element's sites are numbered in the structure's order.", "With a least direct gap of only 2.36 eV in r²SCAN, the Raman strengths are rough, and in our test a gap of 1.2 eV gave ZnO the wrong strongest line. They grow fast as a gap narrows, so any error in the gap shows in them, and a laser of 2.33 eV that is near the real gap, or above it, gives other strengths, by resonance."]}, "run_times": {"this_property": ["r²SCAN DFPT Γ-point phonons, permittivity and Born charges with their ground state (13 atoms, 48 k-points, further k-points of its own for the field's response): 69 s on 16 vCPUs (AMD EPYC).", "r²SCAN DFPT Raman tensors and χ⁽²⁾ with their ground state (13 atoms, 4×4×4 k-mesh, further k-points of its own for the field's response): 8.7 min on 16 vCPUs (AMD EPYC).", "Together these used 2.6 vCPU-hours."]}}